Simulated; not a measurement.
{"reaction": "Ru(CO)4(NMe3) → Ru(CO)3(NMe3) + CO", "what": "Loss of CO from tetracarbonyl(trimethylamine)ruthenium as a neutral molecule, in the gas", "ligands": {"CO": "carbonyl", "NMe3": "trimethylamine"}, "about": "Each species is calculated as one uncharged molecule in vacuum, in its lowest form found, whatever its form in a real solid, liquid or vapour. Molecules are chosen to fill series, and some have never been made.", "series": ["Loss of CO from Ru(CO)4Z (Z neutral) as a neutral molecule, in the gas"], "method": {"program": "The DFT code, in Gaussian basis sets, with all electrons and scalar relativity (X2C).", "structures": "Shapes, conformers and spins were searched with the learned potential OrbMol-v2. The lowest few of each spin were then relaxed in PBE0-D3(BJ), which also gave the harmonic vibrations. That used x2c-TZVPPall on C and H, and the energies' basis on other atoms.", "energies": "Single points on those structures, each with a search for lower electronic states, in x2c-TZVPPall (quadruple zeta from K on) with added diffuse functions, and with no counterpoise correction. Open shells are unrestricted, and so is a singlet where that lowers it. Each species has the spin that is lowest in ωB97M-V, which is the main method. ωB97M(2) is a double hybrid. Its second-order term can fail badly for a partly filled d shell, above all in the first row.", "CCSD(T)": "On restricted Hartree–Fock orbitals, in x2c-TZVPPall, plus MP2's change on going to x2c-QZVPPall with added diffuse functions. Hf to Hg instead have cc-pwCVTZ-PP and cc-pwCVQZ-PP, with core potentials. The valence is correlated, with any shells just under it, and the rest is frozen. It isn't extrapolated to a complete basis.", "thermal_terms": "An ideal gas at 1 bar, of rigid rotors with PBE0-D3(BJ)'s unscaled harmonic vibrations. The entropy of modes under about 100 cm⁻¹ is damped by Grimme's formula. Only one conformer counts, so entropies and free energies of floppy molecules are rough. All the methods share these terms, and the spin–orbit shift.", "charges_and_bond_orders": "Intrinsic charges and spin populations come from the DFT code's own form of intrinsic atomic orbitals, and bond orders are Wiberg–Mayer indices in similar orbitals.", "spin_orbit_coupling": "Its shift is that of self-consistent two-component PBE0, in a triple-zeta basis with spin–orbit core potentials on heavy atoms. A light degenerate radical has its first-order lowering instead, and a free F, Cl or Br atom has its hydride's shift plus that lowering (an atom's from the DFT code's built-in PBE atom)."}, "check_against_measurements": "On 25 measured binding enthalpies of neutral ligands (mostly CO on transition metals, and amines and ethers on group 13), ωB97M-V is off by a mean of 13 kJ/mol (12%), and misses the marks that were set beforehand. Its changes between like molecules are 52% off, and 23 of the 27 clear ones have the right sign. The other methods' mean errors are PBE0-D3(BJ) 14% (a miss), r²SCAN-D4 17% (a miss), ωB97M(2) 27% (a miss), CCSD(T) 9.9% on 18. CCSD(T)'s leaves out 2 cases with a free Cu atom or opposed spins, withheld by a rule made after this check showed that such values can be far off.", "check_of_the_search": "Of 139 random reactions that were searched again, with 2.5 times the effort and other random starts, 0 of 263 species and 2 of 32 saddles came out over 4 kJ/mol lower. The largest fall in a barrier was 41 kJ/mol (13%). The reaction enthalpies moved by a mean of 0.1 kJ/mol (0.04%). That leaves out 1 whose repeat hadn't ended.", "products_less_reactants": {"enthalpy_at_298_K_kJ_per_mol": {"ωB97M-V": 111.8, "PBE0-D3(BJ)": 125.1, "r²SCAN-D4": 131.9, "ωB97M(2)": 118.4, "CCSD(T)": 105.0}, "agreement": "The 5 values agree on its sign. They span 27 kJ/mol, or 24% of ωB97M-V's.", "its_parts_kJ_per_mol": {"ωB97M-V electronic energy": 117.8, "spin–orbit shift": 0.0, "PBE0-D3(BJ) zero-point energy": -8.6, "heating to 298 K": 2.6}, "PBE0-D3(BJ)_entropy_at_298_K_J_per_mol_K": 168, "ωB97M-V_Gibbs_energy_at_1_bar_kJ_per_mol": {"298 K": 62, "500 K": 27, "700 K": -8}, "D3(BJ)_dispersion's_part_of_PBE0's_value_kJ_per_mol": 12.8}, "the_broken_bond_in_PBE0-D3(BJ)": {"ligand": "CO", "distances_Å": {"Ru–C": 1.933}, "bond_order": 0.83, "relaxed_force_constant_N_per_m": 225, "ligand's_intrinsic_charge_e": -0.23, "ligand's_Bader_charge_e": -0.26, "electronic_energy_to_part_the_unrelaxed_fragments_kJ_per_mol": 184, "their_relaxation_afterwards_kJ_per_mol": {"the rest": -50, "the ligand": -3}}, "ceilings_on_the_rate": {"method": "A rough ceiling, as no path was searched: the equilibrium constant, times the rate at which the two products would rejoin if every collision of hard spheres 5 Å across did so, and at most kT/h. A barrier to rejoining, a change of spin or the need to line up makes the real rate lower, perhaps by powers of ten. It's the forward rate alone, in the high-pressure limit, so a small molecule at a reactor's pressure can be far slower, and a surface far faster. The rates aren't checked against measurements, and an error of 10 kJ/mol changes one 8-fold at 300 °C. The methods share their entropies, whose error can be tenfold too, and isn't in the spread.", "200 °C": {"log10_of_the_rate_per_s": {"ωB97M-V": 6.4, "PBE0-D3(BJ)": 5.0, "r²SCAN-D4": 4.2, "ωB97M(2)": 5.7, "CCSD(T)": 7.2}, "spread_across_methods_in_powers_of_ten": 3.0, "in_ωB97M-V": {"set_by": "the products' parting", "ΔH_kJ_per_mol": 110, "log10_of_the_prefactor_of_exp(−ΔH/RT)_per_s": 18.6}}, "300 °C": {"log10_of_the_rate_per_s": {"ωB97M-V": 8.6, "PBE0-D3(BJ)": 7.4, "r²SCAN-D4": 6.7, "ωB97M(2)": 8.0, "CCSD(T)": 9.2}, "spread_across_methods_in_powers_of_ten": 2.5, "in_ωB97M-V": {"set_by": "the products' parting", "ΔH_kJ_per_mol": 109, "log10_of_the_prefactor_of_exp(−ΔH/RT)_per_s": 18.6}}, "400 °C": {"log10_of_the_rate_per_s": {"ωB97M-V": 10.1, "PBE0-D3(BJ)": 9.0, "r²SCAN-D4": 8.5, "ωB97M(2)": 9.6, "CCSD(T)": 10.6}, "spread_across_methods_in_powers_of_ten": 2.1, "in_ωB97M-V": {"set_by": "the products' parting", "ΔH_kJ_per_mol": 108, "log10_of_the_prefactor_of_exp(−ΔH/RT)_per_s": 18.5}}}, "species": [{"species": "Ru(CO)4(NMe3)", "name": "tetracarbonyl(trimethylamine)ruthenium", "formula": "C7H9NO4Ru", "spin": "singlet", "spins_tried": ["singlet", "triplet"], "starts_relaxed": {"by the learned potential": 30, "by DFT, until clearly higher": 5}, "in_PBE0-D3(BJ)": {"bonds_to_the_centre": [{"ligand": "CO", "count": 3, "distances_Å": {"Ru–C": 1.933}, "bond_order": 0.83, "relaxed_force_constant_N_per_m": 225, "ligand's_intrinsic_charge_e": -0.23}, {"ligand": "CO", "count": 1, "distances_Å": {"Ru–C": 1.87}, "bond_order": 1.03, "relaxed_force_constant_N_per_m": 339, "ligand's_intrinsic_charge_e": -0.06}, {"ligand": "NMe3", "count": 1, "distances_Å": {"Ru–N": 2.247}, "bond_order": 0.29, "relaxed_force_constant_N_per_m": 125, "ligand's_intrinsic_charge_e": 0.23}], "angles_degrees": {"C–Ru–C": [90, 119, 120], "C–Ru–N": [90, 180]}, "centre's_charge_e": {"intrinsic": 0.53, "Bader": 0.75}, "dipole_moment_D": 5.33, "highest_filled_level_eV": -6.2, "orbital_gap_eV": 4.64, "zero_point_energy_kJ_per_mol": 412.5, "entropy_at_298_K_J_per_mol_K": 508, "strongest_harmonic_infrared_bands_[cm⁻¹,km/mol]": [[611, 142], [2044, 2693], [2074, 376], [2155, 426], [3027, 154]], "atoms_Å": "Ru 0.000 0.000 0.000; C -0.628 1.615 -0.857; O -0.951 2.591 -1.362; C 1.679 0.787 0.238; O 2.703 1.267 0.386; C -0.153 -0.217 1.915; O -0.205 -0.327 3.054; C 0.809 -1.387 -1.076; O 1.334 -2.184 -1.709; C -2.383 -1.000 -1.698; N -2.020 -0.945 -0.273; C -3.055 -0.175 0.434; C -2.029 -2.318 0.255; H -1.644 -1.581 -2.244; H -2.410 0.006 -2.110; H -3.369 -1.466 -1.816; H -3.084 0.842 0.050; H -4.036 -0.645 0.291; H -2.826 -0.140 1.496; H -3.020 -2.767 0.118; H -1.287 -2.918 -0.268; H -1.782 -2.307 1.314"}}, {"species": "Ru(CO)3(NMe3)", "name": "tricarbonyl(trimethylamine)ruthenium", "formula": "C6H9NO3Ru", "spin": "singlet", "spins_tried": ["singlet", "triplet"], "starts_relaxed": {"by the learned potential": 30, "by DFT, until clearly higher": 4}, "in_PBE0-D3(BJ)": {"bonds_to_the_centre": [{"ligand": "CO", "count": 2, "distances_Å": {"Ru–C": 1.893}, "bond_order": 1.02, "relaxed_force_constant_N_per_m": 261, "ligand's_intrinsic_charge_e": -0.18}, {"ligand": "CO", "count": 1, "distances_Å": {"Ru–C": 1.849}, "bond_order": 1.15, "relaxed_force_constant_N_per_m": 354, "ligand's_intrinsic_charge_e": -0.07}, {"ligand": "NMe3", "count": 1, "distances_Å": {"Ru–N": 2.223}, "bond_order": 0.27, "relaxed_force_constant_N_per_m": 124, "ligand's_intrinsic_charge_e": 0.2}], "angles_degrees": {"C–Ru–C": [89, 138], "C–Ru–N": [94, 172]}, "centre's_charge_e": {"intrinsic": 0.23, "Bader": 0.61}, "dipole_moment_D": 6.36, "highest_filled_level_eV": -6.03, "orbital_gap_eV": 4.26, "zero_point_energy_kJ_per_mol": 390.6, "entropy_at_298_K_J_per_mol_K": 478, "strongest_harmonic_infrared_bands_[cm⁻¹,km/mol]": [[1503, 80], [2016, 1842], [2044, 714], [2128, 522], [3020, 112]], "atoms_Å": "Ru 0.000 0.000 0.000; C -1.304 -1.223 -0.622; O -2.138 -1.791 -1.171; C 0.587 1.756 -0.393; O 0.780 2.806 -0.817; C 1.147 -0.628 -1.308; O 1.881 -1.034 -2.087; C -0.352 1.433 2.670; N -1.184 0.616 1.778; C -2.362 1.392 1.375; C -1.623 -0.575 2.517; H 0.550 0.883 2.936; H -0.902 1.682 3.586; H -0.063 2.352 2.165; H -2.046 2.282 0.834; H -2.942 1.692 2.257; H -2.990 0.791 0.719; H -2.147 -0.285 3.436; H -2.290 -1.168 1.896; H -0.757 -1.183 2.778"}}, {"species": "CO", "name": "carbon monoxide", "formula": "CO", "smiles": "[C-]#[O+]", "spin": "singlet"}], "run_times": ["search over shapes, conformers and spins, with the learned potential OrbMol-v2, 3 runs (2 to 22 atoms): 11 to 140 s each on 4 vCPUs (AMD EPYC, Intel Xeon).", "PBE0-D3(BJ) relaxations and vibrations, in the DFT code (22 atoms): 530 s on 16 vCPUs (AMD EPYC).", "single points in four functionals, with PBE0's charges and bond orders, in the DFT code (22 atoms): 152 s on 16 vCPUs (AMD EPYC).", "PBE0-D3(BJ) relaxations and vibrations, in the DFT code (20 atoms): 947 s on 8 vCPUs (AMD EPYC).", "single points in four functionals, with PBE0's charges and bond orders, in the DFT code (20 atoms): 327 s on 8 vCPUs (AMD EPYC).", "PBE0-D3(BJ) relaxations and vibrations, in the DFT code (2 atoms): 6 s on 4 vCPUs (AMD EPYC).", "single points in four functionals, with PBE0's charges and bond orders, in the DFT code (2 atoms): 9 s on 4 vCPUs (AMD EPYC).", "PBE0 single points without and with spin–orbit coupling, in the DFT code, 2 runs (20 to 22 atoms): 19 to 20 s each on 8 vCPUs (AMD EPYC).", "CCSD(T) in a triple-zeta basis, and MP2 in a quadruple-zeta one, in the DFT code, 2 runs (20 to 22 atoms): 28 to 43 s each on one H200.", "PBE0 single points without and with spin–orbit coupling, in the DFT code (2 atoms): 3 s on 4 vCPUs (AMD EPYC).", "CCSD(T) in a triple-zeta basis, and MP2 in a quadruple-zeta one, in the DFT code (2 atoms): 3 s on 4 vCPUs (AMD EPYC).", "PBE0-D3(BJ) single points of the two unrelaxed fragments, in the DFT code (20 atoms): 31 s on 8 vCPUs (AMD EPYC)."]}